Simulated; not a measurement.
{"step": "CH3NCH2* → CH3NCH* + H*", "face": "HfSi(210)", "about": "Part of a network of reactions for the thermal atomic layer deposition of HfSi on itself. The slab was cut from the crystal at rev-vdW-DF2's lattice (a = 6.878, b = 3.778, c = 5.234 Å), and is 6.0 Å thick, with its lowest 42% of atoms held and Si outermost. In rev-vdW-DF2 it had the lowest surface energy of 39 endings of 9 low-index faces that aren't polar, each in its smallest cell, at chemical potentials midway between those of the film's equilibria with its two neighbouring solids. In rev-vdW-DF2's tests of this slab with Cl, CO and an adatom, a finer k-mesh than the energies' moved an energy of adsorption by up to 0.004 eV (0.2%), a wider cell (where the site was the same) by 0.009 eV (0.5%), and more held layers by 0.07 eV (4.1%), where the percentages are of those energies' mean size.", "method": "Plane-wave PAW DFT in our DFT code. rev-vdW-DF2 made the structures and vibrations, from starts that learned potentials proposed, and r²SCAN+rVV10, optB88-vdW and RPBE are single points on those structures. optB88-vdW is close kin to rev-vdW-DF2, so their agreement shows little, and RPBE has no dispersion, so it binds large fragments too weakly. A star marks what is adsorbed. Each fragment is alone in its cell on a clean face, where a film that grows is crowded and rough. Energies are electronic, with no zero-point energy unless they say so. The slab is Hf24Si24, with its lowest 20 atoms held, in a cell of 1.07 nm² by 22.5 Å, with a dipole correction. Its k-mesh is 2×2 shifted for structures and 3×3 for energies, which are extrapolated from a Gaussian smearing of 0.2 eV. Each energy had a search for lower electronic states. rev-vdW-DF2's also tested for a magnet, and the other methods have spin only where it found one. Wavenumbers are with the slab held still, so by the reduced mass the stretch of a bond to one of its atoms is too low, by up to about half where that atom is much the lighter. Reactants and products are each at their lowest found, and apart, from runs that aren't among those timed here. Free molecules and solids were relaxed in rev-vdW-DF2 too, in cells and meshes of their own, and each method has one cutoff for them and the slab. Atoms count as bonded within 1.22 times the sum of their covalent radii plus 0.1 Å, and hollows of different stacking aren't told apart.", "search": "The learned potential PET-MAD began 18 scans and 40 guesses with the bonds half made, and refined the lowest, which it also tried at 24 other places. Another learned potential climbed from 32 copies of the lowest tops. DFT tried 3 of the lowest paths, and a lower one may exist. Moves between sites and conformers are taken to be faster than the step. One calculator jumped between all these structures, which is the likely cause of any warning on its trajectory's energy.", "known_errors": ["Against 15 barriers of small molecules on Ru, Rh, Ir and NiAl, derived from measurements (three are those of functionals that match molecular beams, one of them RPBE), the mean absolute error was 0.41 eV (46% of the mean size) in rev-vdW-DF2, 0.50 (55%) in r²SCAN+rVV10, 0.35 (39%) in optB88-vdW and 0.16 (18%) in RPBE. On average rev-vdW-DF2 put the 7 from the gas 0.56 eV (77%) too low, the 5 splittings on the surface 0.29 eV (31%) too low and the 3 recombinations 0.28 eV (22%) too high. In rev-vdW-DF2, 29 differences between them of over 0.2 eV (0.87 on average) were 58% off, and 86% had the right sign. So rev-vdW-DF2 missed our pass mark (0.2 eV and 25%, with differences under 50% off and 85% right in sign). RPBE met it. Trends between faces are barely tested. No measured case had a halogen, a precursor or a large ligand, or was on Mo or a silicide.", "A random 162 steps were searched again on PET-MAD alone, about three times as hard and from another seed. In rev-vdW-DF2 its top was over 0.1 eV lower (about 14% of a typical barrier) in 24, and that much higher in 11. Only 10 of the lower ones were converged saddles that lead to the products, and those were at most 0.5 eV lower.", "As a test of the program alone, VASP made r²SCAN+rVV10 single points on the same structures for 1099 steps of smaller fragments without spin. Its barriers differed from our DFT code's by a mean 0.004 eV (0.6% of their mean size), and by at most 0.03."], "outcome": "The top is a saddle that was converged on DFT's forces, with a negative curvature along its mode. DFT relaxations from its two sides gave the structures before and after it. Those could stop at 0.05 eV/Å, so either may be a shelf and no true minimum.", "top_above_the_reactants_eV": {"rev-vdW-DF2": 0.56, "r²SCAN+rVV10": 0.59, "optB88-vdW": 0.58, "RPBE": 0.65, "range": "0.09 eV, 15% of their mean size (0.03 eV without RPBE)"}, "top_above_the_free_molecule_eV": {"rev-vdW-DF2": -1.13, "r²SCAN+rVV10": -1.2, "optB88-vdW": -1.06, "RPBE": 0.01, "range": "1.21 eV, 142% of their mean size (0.14 eV without RPBE)", "signs": "too near zero to tell"}, "reaction_energy_eV": {"rev-vdW-DF2": 0.09, "r²SCAN+rVV10": 0.09, "optB88-vdW": 0.06, "RPBE": 0.17, "range": "0.11 eV, 107% of their mean size (0.03 eV without RPBE)", "signs": "agree"}, "rates": {"about": "By transition-state theory, at kT/h over the highest in free energy of the top and the two sides, with no tunnelling, diffusion or count of equivalent paths. Where two fragments meet, a constant is per site, and is to be multiplied by both coverages. The adsorbate's atoms vibrate harmonically on a rigid slab, with imaginary modes and those under 50 cm⁻¹ raised to that, which understates the entropy of what is loosely bound.", "°C": [200, 300, 400], "forward": {"rev-vdW-DF2_zero_point_change_to_the_top_eV": -0.14, "rev-vdW-DF2_prefactor_over_the_top_at_300_°C_per_s": "1.0e+13", "log10_rate_constant_per_s": {"rev-vdW-DF2": [8.5, 9.3, 9.9], "r²SCAN+rVV10": [8.2, 9.1, 9.7], "optB88-vdW": [8.2, 9.1, 9.8], "RPBE": [7.5, 8.6, 9.3], "range": [1.0, 0.7, 0.6], "range_without_RPBE": [0.3, 0.2, 0.2]}}, "backward": {"rev-vdW-DF2_zero_point_change_to_the_top_eV": -0.02, "rev-vdW-DF2_prefactor_over_the_top_at_300_°C_per_s": "8.0e+12", "log10_rate_constant_per_s": {"rev-vdW-DF2": [8.0, 8.9, 9.5], "r²SCAN+rVV10": [7.8, 8.7, 9.4], "optB88-vdW": [7.6, 8.5, 9.2], "RPBE": [8.0, 8.9, 9.5], "range": [0.4, 0.4, 0.3], "range_without_RPBE": [0.4, 0.4, 0.3]}}, "from_the_gas": {"about": "Of an ideal gas that is trapped at every collision, and then either leaves or takes this step, on 15 sites a nm².", "collisions_per_site_and_s_at_10_Pa": [12000.0, 11000.0, 10000.0], "log10_chance_per_collision": {"rev-vdW-DF2": [0.0, 0.0, 0.0], "r²SCAN+rVV10": [0.0, 0.0, 0.0], "optB88-vdW": [0.0, 0.0, 0.0], "RPBE": [-4.2, -4.3, -4.3], "range": [4.2, 4.3, 4.3], "range_without_RPBE": [0.0, 0.0, 0.0]}}}, "in_rev-vdW-DF2": {"apart": {"CH3NCH2*": "C to 2 Hf; H to 1 Hf; N to 1 Hf and 1 Si", "CH3NCH*": "C to 1 Hf and 1 Si; N to 2 Hf", "H*": "H to 2 Hf"}, "along_the_path": {"before": {"eV_against_the_top_on_the_structures_mesh": -0.42, "parting_C1–H2_Å": 1.15, "bonded": "C to 1 Hf and 1 Si; H to 1 Hf; N to 2 Hf"}, "top": {"eV_against_the_top_on_the_structures_mesh": 0.0, "parting_C1–H2_Å": 1.64, "bonded": "C to 1 Hf and 1 Si; H to 1 Hf; N to 2 Hf"}, "after": {"eV_against_the_top_on_the_structures_mesh": -0.32, "parting_C1–H2_Å": 2.31, "bonded": "C to 1 Hf and 1 Si; H to 2 Hf; N to 2 Hf"}}, "at_the_top": {"bonds_to_the_slab_Å": {"C1–Si(s)": [1.93], "C1–Hf(s)": [2.4], "H2–Hf(s)": [1.95], "N4–Hf(s)": [2.22, 2.46]}, "own_bonds_Å": {"C1–H3": 1.1, "C1–N4": 1.39, "N4–C5": 1.47, "C5–H6": 1.1, "C5–H7": 1.1, "C5–H8": 1.1}, "bader_charge_e": -1.45, "bader_charges_e": {"C1": -0.36, "H2": -0.28, "H3": 0.05, "N4": -1.2, "C5": 0.3, "H6": 0.01, "H7": 0.03, "H8": 0.01}, "work_function_eV": {"clean": 4.4, "with_it": 3.88}, "d_band_centre_of_the_bonded_atoms_when_clean_eV": 1.42, "largest_move_of_a_slab_atom_Å": 0.24, "wavenumbers_cm-1": "948i 123 159 178 249 303 366 423 600 669 897 930 1074 1087 1189 1216 1388 1429 1433 1504 2905 2951 2966 3020", "structure_Å": "C1 0.00 0.00 1.22; H2 1.43 -0.61 0.71; H3 0.47 0.14 2.20; N4 -1.13 -0.81 1.15; C5 -1.34 -1.72 2.28; H6 -0.42 -2.27 2.52; H7 -2.13 -2.45 2.04; H8 -1.65 -1.14 3.17; Hf(s) 0.35 -1.36 -0.73; Si(s) -0.24 1.48 0.00; Hf(s) -2.61 -0.09 -0.35"}}, "notes": ["No barrier was sought between the gas and its adsorbed state."], "run_times": ["a search for a fragment's poses with the learned potential PET-MAD (56 atoms): 326 s on 16 vCPUs (AMD EPYC).", "a search for a step's saddles with the learned potential PET-MAD (56 atoms): 296 s on 16 vCPUs (AMD EPYC).", "rev-vdW-DF2 search for a saddle and its ends in our DFT code, with the learned potential PET-MAD choosing the steps, 2 runs (56 atoms): 271 to 386 s each on 16 vCPUs (AMD EPYC, Intel Xeon).", "rev-vdW-DF2 relaxation of a slab in our DFT code (48 atoms): 69 s on 16 vCPUs (Intel Xeon).", "rev-vdW-DF2 single point on a slab in our DFT code, with a search for lower electronic states, 3 runs (48 to 56 atoms): 25 to 248 s each on 16 vCPUs (AMD EPYC, Intel Xeon).", "r²SCAN+rVV10 single point on a slab in our DFT code, with a search for lower electronic states, 2 runs (48 to 56 atoms): 90 to 381 s each on 16 vCPUs (AMD EPYC, Intel Xeon).", "optB88-vdW single point on a slab in our DFT code, with a search for lower electronic states, 2 runs (48 to 56 atoms): 50 to 58 s each on 16 vCPUs (AMD EPYC).", "RPBE single point on a slab in our DFT code, with a search for lower electronic states, 2 runs (48 to 56 atoms): 24 to 33 s each on 16 vCPUs (AMD EPYC).", "searches for saddles and their ends with a learned potential, and not DFT (56 atoms): 25 s on one shared H100.", "rev-vdW-DF2 force constants of an adsorbate by finite differences in our DFT code, 2 runs (56 atoms): 309 to 335 s each on 16 vCPUs (AMD EPYC)."]}